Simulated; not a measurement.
{"formula": "K2AgF4", "space_group": "P2_1/c", "property": "electric field gradients and quadrupole couplings", "method": {"name": "r²SCAN", "program": "dft", "known_error": "In our tests on 74 crystals, none a known magnet or with a U, 83 quadrupole couplings lay typically 10% from the measured ones, but small ones can be far off, and in four salts with nearly degenerate d orbitals Fe's Mössbauer splittings were mostly 1.6 to 3 times too large."}, "notes": ["The gradients are for atoms at rest. Vzz is the tensor's principal value of largest size. A coupling is the size of eQVzz/h, for the isotope's tabulated quadrupole moment Q (Stone, IAEA, INDC(NDS)-0833, 2021). A site's number counts its element's sites in the structure's order.", "The gradients are those of the magnetic state, whose order, uneven filling of the orbitals or slight distortion can give a site a gradient or an asymmetry that the structure's symmetry forbids. Where it makes a site's atoms differ, the largest is given. An NQR line leaves out the hyperfine field of that order, which would split it.", "The remaining notes are on the crystal's structure and ground state.", "r²SCAN can choose the wrong magnetic order, or give one to a crystal that really has none."], "caution": "The crystal's structure or ground state is in some doubt; see the notes after the results.", "structure": {"cell": {"a": 3.75, "b": 10.12, "c": 6.388, "beta": 91.57}, "sites": [["K", "4e", 0.4829, 0.1822, 0.5827], ["Ag", "2a", 0, 0, 0], ["F", "4e", 0.0136, 0.6904, 0.6271], ["F", "4e", 0.4072, 0.0536, 0.2198]], "relaxed_in": "r²SCAN", "starting_structure": "a calculated one from the Materials Project"}, "values": {"sites": {"K": {"Vzz_1e21_V_per_m2": -1.54, "asymmetry": 0.25, "Vzz_axis": "at 24° to its shortest bond (to F)", "isotope": "39K", "quadrupole_coupling_size_MHz": 2.25, "highest_NQR_line_MHz": 1.14}, "Ag": {"Vzz_1e21_V_per_m2": -10.1, "asymmetry": 0.13}, "F1": {"Vzz_1e21_V_per_m2": 10.1, "asymmetry": 0.1}, "F2": {"Vzz_1e21_V_per_m2": 10.0, "asymmetry": 0.14}}}, "ground_state": {"method": "r²SCAN", "program": "dft", "energy_above_hull_meV_per_atom": 0, "magnetic_order": "ferromagnetic", "kind_of_order_is_decided_in_this_method": false}, "notes_on_the_results": {"notes": ["The remaining notes are on the crystal's structure and ground state.", "The magnetic order is undecided, since the lowest states are too close to rank with confidence.", "The gap depends on the order: in r²SCAN and on the same k-points, another state, with opposed spins and no net moment, has a gap that is 0.06 eV wider.", "Without a U, the gap in r²SCAN of a compound with moments on an open d shell can be several times too narrow."]}, "run_times": {"this_property": ["r²SCAN single point with electric field gradients (14 atoms, 168 k-points, spin-polarised): 22 s on 16 vCPUs (AMD EPYC)."]}}